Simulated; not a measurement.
{"formula": "GdCd4O(BO3)3", "space_group": "Cm", "property": "relaxed structure and ground state", "method": {"name": "vdW-DF2", "program": "VASP 6.6.1", "in_general": "The crystal is relaxed with density functional theory in VASP, a plane-wave PAW code, using vdW-DF2, a nonlocal van der Waals functional, with spin. DFT starts from a learned potential's guess (PET-MAD or PET-OMat) where that lies near the starting structure, and from the starting structure too where the guess goes far. A few collinear magnetic orders are tried wherever a moment survives, and the relaxation keeps the starting symmetry unless such an order lowers it. All this is at 0 K, for perfectly ordered crystals, without zero-point energy, spin–orbit coupling or a Hubbard U. VASP gives the energies, forces and stresses, and our own optimiser moves the atoms and the cell, with the stress corrected for the finite cutoff."}, "caution": "Some of these results are doubtful; see the notes after them.", "structure": {"cell": {"a": 8.137, "b": 16.199, "c": 3.613, "beta": 100.17}, "sites": [["Gd", "2a", 0.0068, 0, 0.002], ["Cd", "4b", 0.1464, 0.3873, 0.3341], ["Cd", "4b", 0.2689, 0.1829, 0.6426], ["B", "2a", 0.3771, 0, 0.7064], ["B", "4b", 0.4566, 0.3027, 0.0901], ["O", "2a", 0.2048, 0, 0.5947], ["O", "2a", 0.8274, 0, 0.4265], ["O", "4b", 0.0921, 0.1438, 0.0822], ["O", "4b", 0.299, 0.3237, 0.8953], ["O", "4b", 0.462, 0.075, 0.762], ["O", "4b", 0.4779, 0.2312, 0.3019]], "relaxed_in": "vdW-DF2", "starting_structure": "a measured one from the Crystallography Open Database", "before_relaxation": {"space_group": "Cm", "cell": {"a": 7.992, "b": 15.777, "c": 3.494, "beta": 100.22}, "sites": [["Gd", "2a", 0, 0, 0], ["Cd", "4b", 0.1487, 0.3878, 0.3389], ["Cd", "4b", 0.2664, 0.1782, 0.6449], ["B", "2a", 0.3818, 0, 0.7086], ["B", "4b", 0.4558, 0.3014, 0.0906], ["O", "2a", 0.2108, 0, 0.5966], ["O", "2a", 0.8248, 0, 0.4146], ["O", "4b", 0.094, 0.1472, 0.0786], ["O", "4b", 0.2939, 0.3209, 0.8846], ["O", "4b", 0.4627, 0.0771, 0.7616], ["O", "4b", 0.4752, 0.2303, 0.2996]]}}, "values": {"volume_Å3_per_atom": 13.02, "density_g_per_cm3": 5.66, "formation_energy_eV_per_atom": -2.244, "band_gap_eV": 1.78, "least_direct_gap_eV": 1.84, "magnetic_order": "ferromagnetic", "net_spin_moment_μB_per_formula_unit": 7.0, "largest_atomic_spin_moment_μB": 6.8}, "measured": ["Measured at an unlisted temperature: a = 7.992 Å, b = 15.777 Å, c = 3.494 Å and β = 100.22° (Zou et al., Journal of Materials Chemistry, 2012; COD 7208618). The relaxed volume is 8.1% larger. In the measured cell, the relaxed fractional coordinates put every atom within 0.08 Å of its measured place."], "notes_on_the_results": {"notes": ["Relaxed GdCd₄O(BO₃)₃: space group Cm, 18 atoms in the primitive cell, 13.02 Å³ per atom, 5.66 g/cm³", "Neighbours: Gd has 6 O at 2.30 to 2.44 Å [GdO₆ octahedron, angles 76 to 103°]. Cd1 has 6 O at 2.33 to 2.42 Å [CdO₆ octahedron, angles 79 to 102°]. Cd2 has 7 O (5 at 2.34 to 2.45 and 2 at 2.78 to 2.83 Å) [1 more O at 3.01 Å]. B1 and B2 have 3 O at 1.38 to 1.41 Å. O1 has 1 B at 1.39 Å and 2 Gd at 2.37 and 2.44 Å. O2 has 2 Gd at 2.30 and 2.32 Å and 2 Cd at 2.33 Å. O3 has 1 B at 1.41 Å, 2 Cd at 2.35 and 2.41 Å and 1 Gd at 2.43 Å. O4 and O5 have 1 B at 1.39 Å and 3 Cd at 2.34 to 2.45 Å. O6 has 1 B at 1.38 Å and 4 Cd (2 at 2.35 to 2.40 and 2 at 2.78 to 2.83 Å). The shortest Cd–B distance is 2.80 Å, Cd–Cd 3.58 Å, Gd–Gd 3.61 Å and Gd–Cd 3.82 Å.", "Formation energy: −2.244 eV per atom, from hcp Gd (space group P6_3/mmc, antiferromagnetic in vdW-DF2, unlike the real metal), hcp Cd (space group P6_3/mmc), α-rhombohedral B (space group R-3m) and O₂ molecules.", "Magnetism: undecided, since the lowest states are too close to rank with confidence. One has opposed spins and no net moment, and the results here are for another, which is ferromagnetic, with a net moment of 7.00 μB per formula unit (μ₀M = 0.348 T). The moments within atomic spheres, whose radii are about 0.4 of each atom's shortest bond and so grow with it, are Gd 6.80 μB.", "No state is clearly lower than this one, of those found from seven collinear starts. On the structure relaxed from parallel spins, rougher runs with fewer k-points give the states these energies in meV per Gd, by the share of Gd–Gd pairs that are opposed: all at 3.61 Å, all at 8.14 Å and half at 9.06 Å, −4.3; none at 3.61 Å, all at 8.14 Å and half at 9.06 Å, −3.8; all at 3.61 Å, none at 8.14 Å and none at 9.06 Å, −3.4; half at 3.61 Å, all at 8.14 Å and half at 9.06 Å, −3.0; parallel, 0. With the full k-points, and relaxed only where that promised a gain, the best other state lies 3.6 meV per Gd lower. That is within these runs' error, and here parallel spins are shown. The list leaves out further states, from −1.4 up.", "Band gap (vdW-DF2): 1.78 eV, indirect, from the zone-boundary point k = (0, 1, 0) to Γ. Both edges belong to the majority spin. The least direct gap within one spin is 1.84 eV, at Γ. Here k is in the reciprocal axes of the conventional cell."]}, "run_times": {"this_calculation": ["VASP, vdW-DF2 single point, 14 runs (spin-polarised): from 56 s (18 atoms, 20 k-points, light settings) to 19 min (36 atoms, 40 k-points) on 32 vCPUs (AMD EPYC), summing to 80 min.", "The learned potential PET-OMat, finite-difference Hessian to precondition DFT's relaxation (18 atoms): 13 s on 4 vCPUs (AMD EPYC).", "VASP, vdW-DF2 relaxation (18 atoms, 20 k-points, spin-polarised, 4 steps): 4.8 min on 32 vCPUs (AMD EPYC).", "VASP, vdW-DF2 single point with band energies (18 atoms, 80 k-points, bands at 104 k-points, spin-polarised): 7.5 min on 32 vCPUs (AMD EPYC).", "Together these used 49 vCPU-hours."]}}